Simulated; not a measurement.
{"fragment": "Ir(CO)", "formula": "IrCO", "face": "Ir(111)", "about": "Part of a network of reactions for the thermal atomic layer deposition of Ir on itself. The slab was cut from the crystal at rev-vdW-DF2's lattice (a = 3.859 Å), and is 11.1 Å thick, with its lowest 67% of atoms held. In rev-vdW-DF2's tests of this slab with Cl, CO and an adatom, a finer k-mesh than the energies' moved an energy of adsorption by up to 0.02 eV (1.0%), a wider cell (where the site was the same) by 0.05 eV (2.3%), and more held layers by 0.06 eV (2.9%), where the percentages are of those energies' mean size.", "method": "Plane-wave PAW DFT. rev-vdW-DF2 made the structures and vibrations, from starts that learned potentials proposed, and r²SCAN+rVV10, optB88-vdW and RPBE are single points on those structures. optB88-vdW is close kin to rev-vdW-DF2, so their agreement shows little, and RPBE has no dispersion, so it binds large fragments too weakly. A star marks what is adsorbed. Each fragment is alone in its cell on a clean face, where a film that grows is crowded and rough. Energies are electronic, with no zero-point energy unless they say so. The slab is Ir96, with its lowest 64 atoms held, in a cell of 1.03 nm² by 27.5 Å, with a dipole correction. Its k-mesh is 2×2 shifted for structures and 3×3 shifted for energies, which are extrapolated from a Gaussian smearing of 0.2 eV. Each energy had a search for lower electronic states. rev-vdW-DF2's also tested for a magnet, and the other methods have spin only where it found one. Free molecules and solids were relaxed in rev-vdW-DF2 too, in cells and meshes of their own, and each method has one cutoff for them and the slab. Atoms count as bonded within 1.22 times the sum of their covalent radii plus 0.1 Å, and hollows of different stacking aren't told apart. Wavenumbers are with the slab held still, so by the reduced mass the stretch of a bond to one of its atoms is too low, by up to about half where that atom is much the lighter.", "search": "The learned potential PET-MAD relaxed 112 starts, which were made by docking it at random sites. It then tried 64 changes to the lowest. Another learned potential relaxed 144 more starts. DFT relaxed 5 of the proposed structures.", "known_errors": ["Against 9 binding energies of H, O and small molecules on Ru, Rh and Ir, derived from measurements, the mean absolute error was 0.33 eV (29% of the mean size) in rev-vdW-DF2, 0.49 (43%) in r²SCAN+rVV10, 0.33 (29%) in optB88-vdW and 0.29 (25%) in RPBE. In rev-vdW-DF2, all of them were too strong. RPBE's error is mostly that of NH₃ and two alkanes, which it binds too weakly or not at all. In rev-vdW-DF2, 7 differences between them of over 0.2 eV (0.61 on average) were 25% off, and 100% had the right sign. So rev-vdW-DF2 missed our pass mark (0.2 eV and 25%, with differences under 50% off and 85% right in sign). Trends between faces are barely tested. No measured case had a halogen, a precursor or a large ligand, or was on Mo or a compound.", "In all 26 whole reactions that were checked against tabulated enthalpies (of metal halides, carbonyls and RuO₄), all four methods put the way from the gaseous precursor to the film too far uphill, by a mean 1.6 to 1.9 eV a molecule (47% to 57% of the mean size). Their spread doesn't show this error, and how it's shared among the steps is unknown.", "A random 75 early fragments were searched again, about three times as hard and from another seed. In rev-vdW-DF2 that found a state over 0.1 eV lower (3% of a mean formation energy) in 6 of them, by at most 0.8 eV. The larger ones among them had had about 50 to 65 starts on PET-MAD, where later ones have 112."], "first_starts_that_became_something_else_on_PET-MAD": {"Ir* + CO*": 6}, "formation_energy_eV": {"reaction": "Ir(solid) + CH4(g) + H2O(g) → Ir(CO)* + 3 H2(g)", "rev-vdW-DF2": 2.29, "r²SCAN+rVV10": 2.5, "optB88-vdW": 2.12, "RPBE": 2.38, "range": "0.38 eV, 16% of their mean size (0.38 eV without RPBE)", "signs": "agree"}, "in_rev-vdW-DF2": {"bonded": "Ir to 3 Ir", "bonds_to_the_slab_Å": {"Ir1–Ir(s)": [2.5, 2.51, 2.62]}, "own_bonds_Å": {"Ir1–C2": 1.85, "C2–O3": 1.16}, "bader_charge_e": 0.0, "bader_charges_e": {"Ir1": 0.17, "C2": 0.91, "O3": -1.08}, "work_function_eV": {"clean": 5.75, "with_it": 5.72}, "d_band_centre_of_the_bonded_atoms_when_clean_eV": -2.13, "largest_move_of_a_slab_atom_Å": 0.11, "wavenumbers_cm-1": "39 40 81 83 140 418 429 499 1971", "poses_and_their_eV_above_it_on_the_structures_mesh": [["Ir to 3 Ir", 0.0], ["Ir to 3 Ir", 0.06], ["Ir to 3 Ir; C to 1 Ir", 0.27]], "structure_Å": "Ir1 0.00 0.00 1.97; C2 1.08 0.66 3.33; O3 1.79 1.10 4.13; Ir(s) 1.34 -0.89 0.05; Ir(s) -0.12 1.62 0.05; Ir(s) -1.55 -0.87 0.05"}, "run_times": ["a search for a fragment's poses with the learned potential PET-MAD (99 atoms): 479 s on 16 vCPUs (AMD EPYC).", "relaxations with a learned potential, and not DFT (99 atoms): 23 s on one shared H100.", "rev-vdW-DF2 relaxation of a slab, 6 runs (96 to 99 atoms): 58 to 265 s each on 16 vCPUs (AMD EPYC).", "rev-vdW-DF2 single point on a slab, with a search for lower electronic states, 3 runs (96 to 99 atoms): 30 to 551 s each on 16 vCPUs (AMD EPYC).", "r²SCAN+rVV10 single point on a slab, with a search for lower electronic states, 2 runs (96 to 99 atoms): 206 to 392 s each on 16 vCPUs (AMD EPYC).", "optB88-vdW single point on a slab, with a search for lower electronic states, 2 runs (96 to 99 atoms): 52 to 89 s each on 16 vCPUs (AMD EPYC).", "RPBE single point on a slab, with a search for lower electronic states, 2 runs (96 to 99 atoms): 39 to 76 s each on 16 vCPUs (AMD EPYC).", "rev-vdW-DF2 force constants of an adsorbate by finite differences in the DFT code (99 atoms): 657 s on 16 vCPUs (AMD EPYC)."]}